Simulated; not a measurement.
{"formula": "Ni(VO)2(PO4)2", "space_group": "P2_1/c", "property": "phonon spectrum", "method": {"name": "harmonic phonons by finite displacements in r²SCAN+U", "program": "The DFT code for the forces and phonopy 4.13 for the interpolation, with our own scripts for the force constants and sums", "known_error": "In our tests of r²SCAN on magnetic insulators, mostly with a U, the highest optical frequency at Γ, without any longitudinal shift, was typically 1% from the measured one and at worst 35% (17 crystals), and the entropy, which lacks the spins' part, up to 22% too low (4)."}, "notes": ["The force constants are from frozen waves at 8 distinct wavevectors, on a superlattice that is at least 12 Å across.", "The LO–TO splitting is from Born charges and ε∞ found by perturbation theory with PBEsol+U, on the crystal as relaxed in PBEsol+U, with a U of 6.2 eV on Ni and 2.4 eV on V, so the longitudinal modes and the highest frequency are less sure than the rest.", "The optical frequencies at Γ are without the shift of the longitudinal modes.", "The sums over the modes are given whether or not the crystal survives to each temperature, and leave out anharmonicity, thermal expansion and the spins' part.", "An instability between the calculated wavevectors could be missed, as could a weak one to a uniform strain.", "The Debye temperature is that of a Debye spectrum with the same mean frequency, and can lie far from the usual one, which rests on the sound waves.", "The dispersion's lines are in the reciprocal axes of the conventional cell, and run from Γ up to the wave that doubles the primitive cell. A point with * is interpolated, which is least sure for the lowest branches, and can make a real mode imaginary. At ζ = 0 the longitudinal modes have their shift for that direction.", "Wavevectors q are in the reciprocal axes of the conventional cell.", "The remaining notes are on the crystal's structure and ground state.", "In our tests on oxides, the gap in r²SCAN with a U missed measured ones by 0.5 eV on average, and was about as often too wide as too narrow.", "r²SCAN+U can choose the wrong magnetic order, or give one to a crystal that really has none."], "structure": {"cell": {"a": 6.331, "b": 7.277, "c": 7.358, "beta": 89.92}, "sites": [["Ni", "2a", 0, 0, 0], ["V", "4e", 0.2568, 0.22, 0.3298], ["P", "4e", 0.2516, 0.6232, 0.127], ["O", "4e", 0.0585, 0.7469, 0.6211], ["O", "4e", 0.2224, 0.0042, 0.794], ["O", "4e", 0.2287, 0.1596, 0.1141], ["O", "4e", 0.2615, 0.5088, 0.9542], ["O", "4e", 0.4454, 0.7458, 0.1467]], "relaxed_in": "r²SCAN+U (U = 2.4 eV on Ni and 1 eV on V)", "starting_structure": "a calculated one from the Materials Project"}, "values": {"has_imaginary_modes": false, "highest_frequency_cm-1": 1198, "optical_frequencies_at_gamma_cm-1": [106, 111, 124, 145, 147, 154, 163, 163, 164, 184, 185, 190, 192, 196, 211, 212, 216, 220, 240, 244, 245, 253, 254, 262, 267, 272, 273, 274, 276, 302, 306, 307, 327, 333, 336, 340, 350, 357, 360, 365, 369, 373, 374, 395, 396, 417, 423, 424, 428, 429, 430, 462, 462, 479, 480, 557, 563, 563, 570, 608, 617, 618, 626, 627, 630, 633, 651, 792, 798, 896, 896, 961, 966, 975, 995, 996, 1001, 1018, 1020, 1045, 1046, 1051, 1062, 1067, 1100, 1138, 1146], "highest_longitudinal_frequency_at_gamma_cm-1": 1198, "frequencies_at_zone_boundary_cm-1": {"q = (1/2, 0, 0)": [72, 88, 122, 127, 137, 138, 141, 155, 162, 165, 165, 167, 169, 179, 185, 198, 210, 213, 215, 219, 229, 238, 239, 253, 259, 261, 269, 272, 276, 278, 289, 296, 305, 318, 320, 320, 321, 326, 337, 344, 358, 374, 381, 382, 383, 394, 402, 406, 409, 412, 421, 429, 436, 456, 462, 471, 471, 479, 541, 555, 555, 564, 607, 620, 625, 626, 643, 649, 649, 650, 797, 804, 892, 893, 962, 967, 980, 980, 1012, 1024, 1028, 1032, 1049, 1051, 1055, 1073, 1119, 1123, 1131, 1193], "q = (0, 1/2, 0)": [79, 79, 95, 95, 116, 116, 124, 124, 150, 150, 162, 162, 173, 173, 189, 189, 205, 205, 222, 222, 230, 230, 240, 240, 254, 254, 263, 263, 268, 268, 292, 292, 308, 308, 327, 327, 335, 335, 337, 337, 338, 338, 369, 369, 381, 381, 406, 406, 423, 423, 429, 429, 435, 435, 478, 478, 484, 484, 558, 558, 565, 565, 601, 601, 626, 626, 641, 641, 646, 646, 795, 795, 898, 898, 973, 973, 998, 998, 1001, 1001, 1018, 1018, 1046, 1046, 1053, 1053, 1081, 1081, 1179, 1179], "q = (0, 0, 1/2)": [83, 83, 88, 88, 116, 116, 135, 135, 145, 145, 162, 162, 173, 173, 198, 198, 203, 203, 224, 224, 232, 232, 238, 238, 243, 243, 257, 257, 267, 267, 288, 288, 315, 315, 317, 317, 331, 331, 343, 343, 361, 361, 371, 371, 390, 390, 406, 406, 410, 410, 427, 427, 430, 430, 466, 466, 481, 481, 561, 561, 564, 564, 606, 606, 615, 615, 634, 634, 649, 649, 853, 853, 890, 890, 964, 964, 994, 994, 1008, 1008, 1020, 1020, 1046, 1046, 1064, 1064, 1099, 1099, 1159, 1159], "q = (0, 1/2, 1/2)": [99, 99, 102, 102, 112, 112, 117, 117, 131, 131, 176, 176, 188, 188, 189, 189, 210, 210, 210, 210, 224, 224, 233, 233, 257, 257, 260, 260, 273, 273, 286, 286, 318, 318, 319, 319, 332, 332, 335, 335, 358, 358, 373, 373, 384, 384, 395, 395, 411, 411, 427, 427, 427, 427, 473, 473, 475, 475, 560, 560, 568, 568, 612, 612, 626, 626, 638, 638, 643, 643, 860, 860, 877, 877, 973, 973, 988, 988, 1005, 1005, 1013, 1013, 1050, 1050, 1053, 1053, 1082, 1082, 1175, 1175], "q = (1/2, 1/2, 0)": [99, 99, 111, 111, 126, 126, 144, 144, 159, 159, 167, 167, 170, 170, 194, 194, 216, 216, 230, 230, 243, 243, 248, 248, 263, 263, 270, 270, 278, 278, 285, 285, 303, 303, 314, 314, 325, 325, 346, 346, 359, 359, 380, 380, 390, 390, 392, 392, 425, 425, 429, 429, 442, 442, 463, 463, 485, 485, 543, 543, 564, 564, 600, 600, 639, 639, 642, 642, 650, 650, 800, 800, 895, 895, 971, 971, 978, 978, 1005, 1005, 1031, 1031, 1049, 1049, 1059, 1059, 1124, 1124, 1167, 1167], "q = (1/2, 1/2, 1/2)": [106, 106, 126, 126, 133, 133, 142, 142, 157, 157, 171, 171, 181, 181, 186, 186, 206, 206, 213, 213, 235, 235, 247, 247, 255, 255, 262, 262, 288, 288, 290, 290, 300, 300, 318, 318, 328, 328, 361, 361, 365, 365, 378, 378, 380, 380, 397, 397, 411, 411, 427, 427, 434, 434, 470, 470, 478, 478, 544, 544, 561, 561, 619, 619, 624, 624, 648, 648, 650, 650, 854, 854, 867, 867, 972, 972, 976, 976, 1006, 1006, 1025, 1025, 1051, 1051, 1059, 1059, 1143, 1143, 1146, 1146], "q = (1/2, 0, 1/2)": [113, 113, 118, 118, 145, 145, 149, 149, 159, 159, 169, 169, 175, 175, 197, 197, 201, 201, 208, 208, 219, 219, 242, 242, 259, 259, 269, 269, 281, 281, 293, 293, 308, 308, 315, 315, 336, 336, 355, 355, 357, 357, 373, 373, 388, 388, 401, 401, 414, 414, 426, 426, 442, 442, 470, 470, 482, 482, 544, 544, 559, 559, 605, 605, 618, 618, 648, 648, 657, 657, 854, 854, 867, 867, 965, 965, 981, 981, 1018, 1018, 1030, 1030, 1050, 1050, 1061, 1061, 1125, 1125, 1157, 1157]}, "dispersion_cm-1": {"(ζ, 0, 0)": {"ζ = 0": [0, 0, 0, 106, 111, 124, 145, 147, 154, 163, 163, 164, 184, 185, 190, 194, 196, 211, 212, 216, 220, 240, 244, 245, 253, 254, 263, 267, 272, 273, 274, 276, 302, 306, 307, 327, 333, 336, 340, 350, 358, 362, 365, 369, 374, 393, 395, 396, 417, 423, 424, 429, 430, 462, 462, 472, 480, 516, 557, 563, 563, 571, 615, 617, 618, 626, 627, 630, 633, 651, 798, 802, 895, 896, 961, 966, 976, 996, 1001, 1019, 1020, 1037, 1045, 1046, 1062, 1067, 1100, 1114, 1138, 1186], "ζ = 1/4*": [47, 53, 102, 118, 130, 130, 142, 146, 148, 170, 175, 175, 176, 183, 187, 195, 203, 215, 218, 224, 229, 233, 235, 242, 248, 261, 261, 264, 269, 279, 288, 293, 302, 302, 308, 326, 330, 334, 338, 346, 355, 365, 367, 371, 382, 394, 401, 403, 411, 418, 423, 429, 450, 456, 460, 476, 479, 489, 547, 558, 558, 566, 611, 618, 622, 626, 636, 637, 644, 653, 798, 803, 894, 894, 962, 966, 979, 986, 1014, 1017, 1022, 1033, 1049, 1052, 1057, 1070, 1110, 1116, 1135, 1189], "ζ = 1/2": [72, 88, 122, 127, 137, 138, 141, 155, 162, 165, 165, 167, 169, 179, 185, 198, 210, 213, 215, 219, 229, 238, 239, 253, 259, 261, 269, 272, 276, 278, 289, 296, 305, 318, 320, 320, 321, 326, 337, 344, 358, 374, 381, 382, 383, 394, 402, 406, 409, 412, 421, 429, 436, 456, 462, 471, 471, 479, 541, 555, 555, 564, 607, 620, 625, 626, 643, 649, 649, 650, 797, 804, 892, 893, 962, 967, 980, 980, 1012, 1024, 1028, 1032, 1049, 1051, 1055, 1073, 1119, 1123, 1131, 1193]}, "(0, ζ, 0)": {"ζ = 0": [0, 0, 0, 106, 111, 124, 147, 147, 154, 163, 163, 164, 184, 186, 190, 192, 196, 212, 212, 216, 219, 240, 245, 246, 253, 254, 262, 267, 272, 273, 274, 276, 306, 307, 307, 327, 333, 336, 340, 351, 357, 360, 365, 369, 373, 374, 395, 398, 417, 424, 428, 429, 430, 455, 462, 479, 480, 504, 561, 563, 563, 570, 608, 617, 618, 626, 627, 633, 640, 651, 792, 798, 895, 896, 961, 975, 995, 996, 999, 1017, 1019, 1020, 1045, 1051, 1051, 1062, 1067, 1100, 1146, 1198], "ζ = 1/4*": [46, 50, 74, 104, 106, 127, 135, 142, 145, 154, 158, 164, 179, 182, 186, 196, 207, 210, 214, 218, 229, 231, 240, 241, 250, 261, 264, 264, 267, 273, 279, 297, 301, 306, 318, 320, 327, 335, 338, 345, 347, 360, 363, 372, 373, 391, 393, 401, 418, 423, 425, 430, 431, 448, 470, 478, 481, 497, 558, 563, 565, 565, 604, 605, 624, 627, 633, 641, 642, 648, 793, 797, 897, 897, 965, 977, 994, 998, 999, 1012, 1018, 1020, 1044, 1050, 1051, 1058, 1072, 1092, 1159, 1193], "ζ = 1/2": [79, 79, 95, 95, 116, 116, 124, 124, 150, 150, 162, 162, 173, 173, 189, 189, 205, 205, 222, 222, 230, 230, 240, 240, 254, 254, 263, 263, 268, 268, 292, 292, 308, 308, 327, 327, 335, 335, 337, 337, 338, 338, 369, 369, 381, 381, 406, 406, 423, 423, 429, 429, 435, 435, 478, 478, 484, 484, 558, 558, 565, 565, 601, 601, 626, 626, 641, 641, 646, 646, 795, 795, 898, 898, 973, 973, 998, 998, 1001, 1001, 1018, 1018, 1046, 1046, 1053, 1053, 1081, 1081, 1179, 1179]}, "(0, 0, ζ)": {"ζ = 0": [0, 0, 0, 106, 111, 124, 145, 147, 154, 163, 163, 164, 185, 186, 190, 196, 200, 211, 212, 216, 224, 240, 244, 251, 253, 254, 264, 267, 272, 273, 275, 276, 302, 307, 307, 327, 334, 336, 340, 350, 357, 365, 369, 373, 374, 394, 395, 396, 417, 423, 424, 428, 429, 430, 462, 462, 480, 485, 557, 563, 563, 571, 610, 617, 618, 626, 627, 630, 633, 651, 798, 886, 895, 896, 961, 966, 992, 996, 1001, 1019, 1019, 1020, 1045, 1046, 1062, 1067, 1093, 1100, 1138, 1174], "ζ = 1/4*": [42, 49, 63, 104, 117, 122, 130, 145, 148, 153, 161, 173, 174, 181, 196, 201, 202, 205, 216, 224, 226, 234, 236, 244, 253, 255, 258, 264, 267, 269, 279, 286, 304, 308, 315, 325, 327, 340, 342, 346, 361, 362, 369, 373, 379, 395, 398, 399, 414, 418, 425, 428, 429, 431, 464, 464, 480, 483, 558, 562, 563, 568, 606, 612, 616, 621, 629, 634, 642, 651, 817, 882, 886, 895, 962, 966, 993, 995, 1003, 1013, 1019, 1022, 1045, 1046, 1062, 1066, 1095, 1101, 1145, 1170], "ζ = 1/2": [83, 83, 88, 88, 116, 116, 135, 135, 145, 145, 162, 162, 173, 173, 198, 198, 203, 203, 224, 224, 232, 232, 238, 238, 243, 243, 257, 257, 267, 267, 288, 288, 315, 315, 317, 317, 331, 331, 343, 343, 361, 361, 371, 371, 390, 390, 406, 406, 410, 410, 427, 427, 430, 430, 466, 466, 481, 481, 561, 561, 564, 564, 606, 606, 615, 615, 634, 634, 649, 649, 853, 853, 890, 890, 964, 964, 994, 994, 1008, 1008, 1020, 1020, 1046, 1046, 1064, 1064, 1099, 1099, 1159, 1159]}}, "density_of_states": {"bin_width_cm-1": 100, "percent_of_modes": [2, 16, 18, 16, 12, 5, 9, 0, 4, 4, 10, 4]}, "mean_frequency_cm-1": 487, "mean_frequency_by_element_cm-1": {"Ni": 222, "V": 347, "P": 645, "O": 509}, "debye_temperature_of_the_mean_frequency_K": 933, "widest_gap_cm-1": 132, "branch_groups": [{"branches": 58, "range_cm-1": [0, 516], "kinetic_energy_percent": {"O": 65, "V": 18, "Ni": 10}}, {"branches": 4, "range_cm-1": [540, 571], "kinetic_energy_percent": {"O": 65, "P": 29}}, {"branches": 8, "range_cm-1": [598, 660], "kinetic_energy_percent": {"O": 67, "P": 25}}, {"branches": 4, "range_cm-1": [792, 898], "kinetic_energy_percent": {"O": 76, "V": 20}}, {"branches": 16, "range_cm-1": [960, 1198], "kinetic_energy_percent": {"O": 72, "P": 27}}], "zero_point_energy_meV_per_atom": 90.5, "vibrational_free_energy_meV_per_atom": {"50 K": 90, "100 K": 90, "200 K": 83, "298 K": 71, "600 K": 1, "1000 K": -143}, "vibrational_entropy_J_per_K_mol_atoms": {"50 K": 0.6, "100 K": 3.0, "200 K": 9.2, "298 K": 15.0, "600 K": 28.5, "1000 K": 40.1}, "isochoric_heat_capacity_J_per_K_mol_atoms": {"50 K": 1.6, "100 K": 5.8, "200 K": 12.5, "298 K": 16.4, "600 K": 21.7, "1000 K": 23.6}, "isochoric_specific_heat_at_298_K_J_per_g_K": 0.642, "mean_on_site_force_constant_N_per_m": {"Ni": 205, "V": 492, "P": 977, "O": 338}, "rms_displacement_along_one_axis_at_298_K_Å": {"Ni": 0.071, "V": 0.063, "P": 0.061, "O": 0.086}, "rms_displacement_along_one_axis_at_0_K_Å": {"Ni": 0.04, "V": 0.037, "P": 0.038, "O": 0.057}, "rms_displacement_by_axis_at_298_K_Å": {"Ni": {"a": 0.071, "b": 0.066, "c": 0.074}, "V": {"a": 0.06, "b": 0.063, "c": 0.067}, "P": {"a": 0.057, "b": 0.059, "c": 0.067}, "O": {"a": 0.087, "b": 0.081, "c": 0.089}}}, "ground_state": {"method": "r²SCAN+U", "program": "dft", "energy_above_hull_meV_per_atom": 0, "magnetic_order": "antiferromagnetic"}, "notes_on_the_results": {"notes": ["The zone's boundary is listed only where a wave doubles the cell. The softest mode there has 39% of its kinetic energy on O, 26% on V, 21% on Ni and 13% on P, and moves the atoms mostly along c.", "The forces are those of its calculated antiferromagnetic order at 0 K."]}, "run_times": {"this_property": ["r²SCAN+U single point, 215 runs (spin-polarised): from 51 s (60 atoms, 48 k-points) to 5.5 min (120 atoms, 24 k-points) on 16 vCPUs, summing to 9.0 h.", "PBEsol+U single point, 3 runs (60 atoms, spin-polarised): from 14 s (18 k-points) to 25 s (60 k-points) on 16 vCPUs (AMD EPYC), summing to 57 s.", "PBEsol+U search for the lowest filling of the orbitals (60 atoms, 4 k-points, spin-polarised, light settings): 2.5 min on 4 vCPUs (AMD EPYC).", "PBEsol+U relaxation (60 atoms, 18 k-points, spin-polarised, 6 steps): 37 s on 16 vCPUs (AMD EPYC).", "PBEsol+U single point with band energies, 3 runs (60 atoms, 60 k-points, spin-polarised): from 47 s (bands at 30 k-points) to 58 s (bands at 46 k-points) on 16 vCPUs (AMD EPYC), summing to 2.7 min.", "PBEsol+U DFPT permittivity and Born charges with their ground state (60 atoms, 24 k-points, further k-points of its own for the field's response, spin-polarised): 3.0 min on 16 vCPUs (AMD EPYC).", "phonopy, phonon spectrum and thermal properties from given force constants (30 atoms): 11 s on 4 vCPUs (AMD EPYC).", "phonopy, phonon density of states from given force constants (30 atoms): 5 s on 4 vCPUs (AMD EPYC).", "phonopy, phonon dispersion from given force constants (30 atoms): 2 s on 4 vCPUs (AMD EPYC).", "Together these used 146 vCPU-hours."]}}